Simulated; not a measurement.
{"formula": "BaSnTe3", "space_group": "C2/m", "property": "electric field gradients and quadrupole couplings", "method": {"name": "r²SCAN+rVV10", "program": "dft", "known_error": "In our tests on 74 crystals, 83 quadrupole couplings of various elements lay typically 10% from the measured ones, and within 25% four times in five, though small ones can be far off."}, "notes": ["The gradients are for atoms at rest. Vzz is the tensor's principal value of largest size. A coupling is the size of eQVzz/h, for the isotope's tabulated quadrupole moment Q (Stone, IAEA, INDC(NDS)-0833, 2021). A site's number counts its element's sites in the structure's order.", "Spin–orbit coupling is left out, which can move the gradients at and beside Sn and Te. In our tests it moved some heavy elements' by next to nothing, and Bi's in Bi₂Se₃ by over half.", "The remaining notes are on the crystal's structure and ground state.", "Without spin–orbit coupling, a narrow gap in r²SCAN+rVV10 of a compound of Sb, Te, Hg or Tl can be too wide as well as too narrow."], "caution": "Some of these results are doubtful; see the notes after them.", "structure": {"cell": {"a": 13.956, "b": 10.715, "c": 5.178, "beta": 90.73}, "sites": [["Ba", "4i", 0.2132, 0, 0.7853], ["Sn", "4g", 0, 0.3204, 0], ["Te", "4i", 0.3934, 0, 0.2721], ["Te", "8j", 0.1427, 0.2099, 0.2839]], "relaxed_in": "r²SCAN+rVV10", "starting_structure": "a calculated one from the Alexandria database"}, "values": {"sites": {"Ba": {"Vzz_1e21_V_per_m2": 6.41, "asymmetry": 0.08, "Vzz_axis": "at 55° to its shortest bond (to Te)", "isotope": "137Ba", "quadrupole_coupling_size_MHz": 36.6, "highest_NQR_line_MHz": 18.3}, "Sn": {"Vzz_1e21_V_per_m2": -7.94, "asymmetry": 0.96}, "Te1": {"Vzz_1e21_V_per_m2": -50.1, "asymmetry": 0.44}, "Te2": {"Vzz_1e21_V_per_m2": 57.8, "asymmetry": 0.2}}}, "ground_state": {"method": "r²SCAN+rVV10", "program": "dft", "energy_above_hull_meV_per_atom": 97, "magnetic_order": "none"}, "notes_on_the_results": {"notes": ["Where the asymmetry is near 1, Vzz's sign and axis say little."]}, "run_times": {"this_property": ["r²SCAN+rVV10 single point with electric field gradients (10 atoms, 120 k-points): 10 s on 16 vCPUs (AMD EPYC)."]}}